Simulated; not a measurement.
{"formula": "SbSiTe3", "space_group": "R-3", "property": "point defect", "of": {"defect": "interstitial H"}, "method": {"name": "DD-RSH-CAM supercell at one k-point, with the atoms held where r²SCAN+rVV10 left them after a search in PBEsol, and corrected for its size", "program": "VASP 6.6.1, with our DFT code for the band gap and the permittivities, our DFT code for the step to the valence-band top, and pydefect 0.10.1 for the correction", "known_error": "Hydrogen's levels were 0.13 eV from measured ones on average in eight semiconductors. Any check of this hybrid's levels against measurement, here or in the notes, used r²SCAN's step from the supercell's highest filled level to the valence-band top. None was repeated with the hybrid's own step, which is used here. That step is calculated in our DFT code, and is taken to be the same in VASP."}, "notes": ["Charges from +1 to −1 were calculated, in a supercell of 50 atoms whose images lie 11.0 Å apart. There, at one mean-value k-point, away from Γ, VASP relaxed 13 defect structures with PBEsol, and then, with r²SCAN+rVV10, the best at each charge that the defect held. A relaxation stops, often at its first step in the second functional, once it is predicted to gain under 4 meV more in the first or 8 meV in the second, and that gain is counted. One that runs out of steps may have up to 50 meV left. The size correction (after Kumagai and Oba) uses a static permittivity of 11 to 45 by axis.", "Only its likeliest places were calculated, so a lower one may have been missed. Only the nearest neighbours are listed, so longer bonds may be left out.", "The remaining notes are on the crystal's structure and ground state.", "Without spin–orbit coupling, a narrow gap in r²SCAN+rVV10 of a compound of Sb, Te, Hg or Tl can be too wide as well as too narrow.", "With spin–orbit coupling a gap in r²SCAN+rVV10 is usually too narrow, so it needn't be nearer the real one than the gap without."], "caution": "Some of these results are doubtful; see the notes after them.", "values": {"host_band_gap_eV": 0.88, "stable_charges": [1, -1], "further_charges_may_be_stable": true, "transition_levels": [{"charges": "+1/-1", "above_valence_band_eV": 0.1, "below_conduction_band_eV": 0.79}]}, "structure": {"cell": {"a": 7.204, "c": 21.642}, "sites": [["Sb", "6c", 0, 0, 0.1666], ["Si", "6c", 0, 0, 0.4468], ["Te", "18f", -0.0001, 0.3321, 0.5904]], "relaxed_in": "r²SCAN+rVV10", "starting_structure": "a calculated one from the Open Quantum Materials Database"}, "ground_state": {"method": "r²SCAN+rVV10", "program": "our DFT code", "energy_above_hull_meV_per_atom": 0, "magnetic_order": "none"}, "notes_on_the_results": {"notes": ["VASP then ran DD-RSH-CAM on three of the defect's structures and on the perfect cell, with the atoms held. Those are the states that were stable in r²SCAN or might become so, and the hybrid hasn't tested any other charge. The valence-band top is the perfect cell's highest level, moved by DD-RSH-CAM's own step from its k-point to the true top, and the gap of 0.9 eV is DD-RSH-CAM's by our DFT code. These values leave out spin–orbit coupling, which narrows the ground state's gap by 0.22 eV. The step from the perfect cell's highest filled level to the valence-band top is 0.35 eV, by two DD-RSH-CAM runs in our DFT code on r²SCAN+rVV10's structures: the perfect supercell at its one k-point, and the crystal's own cell on a k-mesh. Having only one k-point shifts that level, usually downwards through the exact exchange, and counting the step from it cancels that error. DD-RSH-CAM's share of exact exchange falls from 100% at short range to 6% at long range, which is the inverse of the crystal's electronic permittivity, and is half way between at 0.4 Å.", "As the Fermi level rises through the gap, the defect's charge goes from +1 to −1. (+1/−1) lies 0.10 eV above the valence-band top and 0.79 eV below the conduction-band bottom. It takes more than one electron at once, but there the charge 0 lies 0.09 eV higher by a hydrogen-like estimate, so near that a negative U isn't shown.", "Counting from the valence-band top, the study from r²SCAN+rVV10's energies, in HSE06's gap of 0.9 eV, has (+1/−1) at 0.10 eV. That puts (+1/−1) 0.82 eV below HSE06's conduction-band bottom.", "At a charge of +1, it has 2 Te at 1.81 to 2.11 Å. At a charge of −1, it has 1 Si at 1.48 Å.", "The level (+1/−1) lies so near the valence-band top that the charge +1 may not be stable."]}, "run_times": {"this_property": ["Our DFT code, r²SCAN DFPT permittivity and Born charges with their ground state (10 atoms, 5×5×5 k-mesh, further k-points of its own for the field's response): 3.4 min on 4 vCPUs (AMD EPYC 9R45).", "Our DFT code, RPA@r²SCAN dielectric matrix at one q-point with its ground state (10 atoms, 4 k-points, 1,353 empty bands, 150 eV screening cutoff): 47 s on 16 vCPUs (Intel Xeon).", "Our DFT code, DD-RSH-CAM single point (10 atoms, 4×4×4 k-mesh): 79 s on 16 vCPUs (Intel Xeon 6975P-C).", "Our DFT code, DD-RSH-CAM's screened stand-in single point with band energies (10 atoms, 4×4×4 k-mesh, bands at 2 k-points): 75 s on 16 vCPUs (AMD EPYC).", "Our DFT code, r²SCAN single point, 2 runs (10 atoms): 11 s (32 k-points) and 14 s (5×5×5 k-mesh) on 4 vCPUs (Intel Xeon).", "Our DFT code, r²SCAN single point with band energies, 5 runs (10 atoms): from 12 s (4×4×4 k-mesh, bands at 4 k-points) to 41 s (81 k-points, bands at 90 k-points) on 4 vCPUs (Intel Xeon), summing to 1.7 min.", "Our DFT code, HSE06 single point with band energies (10 atoms, 4×4×4 k-mesh, bands at 2 k-points): 79 s on 16 vCPUs (AMD EPYC).", "Our DFT code, r²SCAN DFPT Γ-point phonons, permittivity and Born charges with their ground state (10 atoms, 5×5×5 k-mesh, further k-points of its own for the field's response): 8.8 min on 4 vCPUs (Intel Xeon 6975P-C).", "pydefect, finite-size charge corrections, 15 runs: 2 to 3 s each on 4 vCPUs (AMD EPYC), summing to 35 s.", "Our DFT code, DD-RSH-CAM single point of the perfect supercell for the step to the valence-band top (50 atoms, 1 k-point): 27 s on 16 vCPUs (Intel Xeon).", "Our DFT code, DD-RSH-CAM single point with band edges for the step to the valence-band top (10 atoms, 100 k-points): 37 s on 16 vCPUs (Intel Xeon).", "Its runs, timed or not, include those on the perfect crystal, and the semilocal search for the defect's structures."]}}